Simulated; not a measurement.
{"formula": "SrHfO3", "space_group": "Pnma", "property": "an insulator's quasiparticle gap, as photoemission measures it", "method": {"name": "G₀W₀, starting from the crystal as relaxed in r²SCAN", "program": "dft", "settings": {"start": "HSE06"}, "as_run": ["G₀W₀ from HSE06, by the DFT code, on the structure that r²SCAN relaxed in the DFT code, with the screening's full dependence on frequency and without spin–orbit coupling or phonons."], "by_quantity": ["band gap, least direct gap: G₀W₀ from HSE06"], "in_general": "One step of many-body perturbation theory corrects a starting functional's band edges for screened exchange and correlation. Excitons, phonons and spin–orbit coupling, which usually lower absorption edges, are left out. Started from r²SCAN it averaged 0.1 eV above 24 simple solids' measured gaps, and started from HSE06 0.3, scattering by 0.2. From r²SCAN, shallow filled d levels left gaps too narrow, by 1.4 eV in CuCl and 0.5 in ZnO, probably partly because our basis is incomplete. The DFT code calculates the quasiparticle levels. Our own scripts extrapolate them in plane waves and k-points, interpolate the corrections onto the crystal's denser bands, and for heavy atoms may estimate spin–orbit coupling from its effect in r²SCAN."}, "notes": ["G₀W₀ from HSE06, by the DFT code, on the structure that r²SCAN relaxed in the DFT code, with the screening's full dependence on frequency and without spin–orbit coupling or phonons."], "structure": {"cell": {"a": 5.798, "b": 8.164, "c": 5.768}, "sites": [["Sr", "4c", 0.0264, 0.25, 0.4943], ["Hf", "4a", 0, 0, 0], ["O", "4c", 0.4849, 0.25, 0.5694], ["O", "8d", 0.2176, 0.5365, 0.7175]], "relaxed_in": "r²SCAN", "starting_structure": "a calculated one from the Materials Project"}, "values": {"band_gap_by_G₀W₀_from_HSE06_in_eV": 6.94, "least_direct_gap_by_G₀W₀_from_HSE06_in_eV": 6.99, "excess_of_the_least_direct_gap_over_the_band_gap_by_G₀W₀_from_HSE06_in_eV": 0.05}, "notes_on_the_results": {"notes": ["Band gap by G₀W₀: 6.94 eV, indirect, from the zone-boundary point k = (0.5, 0, 0.5) to Γ. The least direct gap is 6.99 eV, at Γ. Other k-points, in another valley or along a flat band, lie so near an edge in energy that whether the gap is direct is too close to tell. Taken at face value, the valence band is 0.05 eV lower at Γ than at the zone-boundary point k = (0.5, 0, 0.5). In r²SCAN the valence-band top is at Γ, where G₀W₀'s band is too near its own top to tell which is higher. Here k is in the reciprocal axes of the conventional cell.", "In HSE06, G₀W₀'s two edge states lie 5.85 eV apart. With bare exact exchange in place of HSE06's exchange and correlation they would lie 14.8 eV apart, so screening takes back 7.9 eV. The quasiparticles' weights Z are 0.79 at the top and 0.85 at the bottom.", "Convergence: 27 k-points, with the screening and the empty bands cut off at 100 eV, give an unconverged 6.50 eV. Extrapolating the mesh, from 8 and 27 points, changes that by −0.01 eV. Extrapolating the basis, by runs with harder PAW files and cutoffs of up to 260 eV on a coarser mesh, from r²SCAN, and by a remainder that is fitted to higher cutoffs in small cells, changes it by +0.45 eV. The numerical error is about ±0.10 eV, mostly from the basis.", "Spin–orbit coupling narrows r²SCAN's gap by 0.11 eV."], "on_the_method": {"caveats": ["The numerical error is about ±0.10 eV, mostly from the basis."], "uncertainty_of_the_calculation": {"band gap": "0.1 eV"}}}, "run_times": {"this_calculation": ["G₀W₀@HSE06 quasiparticle energies with their ground state (20 atoms, 8 k-points, 728 bands, 100 eV screening cutoff): 86 s on 4 vCPUs (AMD EPYC).", "G₀W₀@HSE06 quasiparticle energies with their ground state (20 atoms, 3×3×3 k-mesh, 728 bands, 100 eV screening cutoff): 64 s on 16 vCPUs (Intel Xeon).", "G₀W₀@r²SCAN quasiparticle energies with their ground state, 3 runs (20 atoms, 2 k-points): from 12 s (728 bands, 100 eV screening cutoff) to 49 s (1,422 bands, 165 eV screening cutoff) on 4 vCPUs (AMD EPYC), summing to 83 s.", "G₀W₀@r²SCAN quasiparticle energies with their ground state (20 atoms, 2 k-points, 2,707 bands, 260 eV screening cutoff): 39 s on 16 vCPUs (AMD EPYC).", "r²SCAN single point with band energies (20 atoms, 36 k-points, bands at 8 k-points): 27 s on 4 vCPUs (AMD EPYC 7R43).", "r²SCAN+SOC single point with band energies (20 atoms, 36 k-points, with a search for the band edges over many further k-points): 23 s on 16 vCPUs (AMD EPYC).", "Together these used 47 vCPU-minutes."]}}